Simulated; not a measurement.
{"formula": "LiSr2IO6", "space_group": "C2/m", "property": "spin–orbit splittings at the band edges", "method": {"name": "r²SCAN with spin–orbit coupling", "program": "dft", "known_error": "In our tests on 11 semiconductors with no atom heavier than tellurium, r²SCAN's split-off energies were typically 5% under the measured ones (in Carrier and Wei, arXiv:cond-mat/0403409), while its gaps are usually too narrow, and its spin splittings have had only one test against measurement (Sakano et al., arXiv:1205.3005)."}, "notes": ["The bands, and so the gap, were made self-consistent with spin–orbit coupling, with no atom moved.", "The crystal has an inversion, which with time reversal keeps every level twofold, so no band's spins are split.", "The remaining notes are on the crystal's structure and ground state.", "The gap in r²SCAN is typically 20 to 30% too narrow, by our tests."], "structure": {"cell": {"a": 9.686, "b": 5.587, "c": 5.635, "beta": 125.46}, "sites": [["Li", "2a", 0, 0, 0], ["Sr", "4i", 0.2503, 0, 0.7492], ["I", "2d", 0, 0.5, 0.5], ["O", "4i", 0.2644, 0, 0.2213], ["O", "8j", 0.0224, 0.2632, 0.2884]], "relaxed_in": "r²SCAN", "starting_structure": "a calculated one from the Open Quantum Materials Database"}, "values": {"r²SCAN_gap_without_the_coupling_eV": 3.44, "r²SCAN_gap_with_the_coupling_eV": 3.45, "valence_top_at": "Γ", "conduction_bottom_at": "Γ", "valence_spin_splitting_meV": 0, "valence_spin_splitting_coefficient_α_eV_Å": 0, "conduction_spin_splitting_meV": 0, "conduction_spin_splitting_coefficient_α_eV_Å": 0}, "ground_state": {"method": "r²SCAN", "program": "dft", "energy_above_hull_meV_per_atom": 0, "magnetic_order": "none"}, "notes_on_the_results": {"notes": ["Without the coupling, the valence edge at Γ has three levels within 121 meV. With it, the second pair of levels there lies 65 meV lower than the first, and the third 122 meV lower. The closest fit to one threefold level has a split-off energy of 18 meV. That doesn't count as a value, since unrelated levels can fit so small an energy by chance.", "Without the coupling, the conduction edge isn't a threefold level that lies clear of the other bands, so it gets no split-off energy."]}, "run_times": {"this_property": ["r²SCAN+SOC single point with band energies (10 atoms, 4×4×4 k-mesh, with a search for the band edges over many further k-points): 8 s on 16 vCPUs (AMD EPYC)."]}}